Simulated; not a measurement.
{"formula": "VPd6Au5", "space_group": "Immm", "property": "band gap", "method": {"name": "HSE06, without phonons or spin–orbit coupling", "program": "dft", "known_error": "In our tests HSE06 closed several narrow gaps, of up to 0.3 eV, and an optical one of 0.75 eV. A zero can also be false where the real crystal has a lower symmetry."}, "notes": ["The remaining notes are on the crystal's structure and ground state.", "r²SCAN can give a metal moments that are too large, or that the real one lacks, and can choose the wrong order."], "caution": "The crystal's structure or ground state is in some doubt; see the notes after the results.", "structure": {"cell": {"a": 4.052, "b": 7.758, "c": 12.126}, "sites": [["V", "2a", 0, 0, 0], ["Pd", "4h", 0, 0.2574, 0.5], ["Pd", "8l", 0, 0.2452, 0.1637], ["Au", "2d", 0.5, 0, 0.5], ["Au", "4i", 0, 0, 0.3337], ["Au", "4j", 0.5, 0, 0.1639]], "relaxed_in": "r²SCAN", "starting_structure": "a guess, made by putting other elements into another crystal's structure, and relaxing or resizing it with learned potentials"}, "values": {"band_gap_eV": 0.0}, "ground_state": {"method": "r²SCAN", "program": "dft", "energy_above_hull_meV_per_atom": 0, "band_gap_eV": 0.0, "band_gap_with_spin_orbit_eV": 0.0, "magnetic_order": "antiferromagnetic", "kind_of_order_is_decided_in_this_method": false}, "notes_on_the_results": {"notes": ["The remaining notes are on the crystal's structure and ground state.", "The magnetic order is undecided, since the states that were compared may fill their orbitals differently."]}, "run_times": {"this_property": ["HSE06 single point with band energies (24 atoms, 48 k-points, bands at 13 k-points, spin-polarised): 5.8 min on 32 vCPUs (AMD EPYC).", "HSE06 single point (24 atoms, 48 k-points, spin-polarised): 6.5 min on 16 vCPUs (AMD EPYC).", "Together these used 4.8 vCPU-hours."]}}